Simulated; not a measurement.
{"formula": "Hf2ON2", "space_group": "P1", "property": "point defect", "of": {"defect": "F on O's site", "site": ["O", "1a", 0.5198, 0.995, 0.7045]}, "method": {"name": "HSE06 supercell at one k-point, with the atoms held where r²SCAN left them after a search in PBEsol, and corrected for its size", "program": "VASP 6.6.1, with our DFT code for the band gap and the permittivities, and pydefect 0.10.1 for the correction"}, "notes": ["VASP then ran HSE06 on three of the defect's structures and on the perfect cell, with the atoms held. Those are the states that were stable in r²SCAN or might become so, and the hybrid hasn't tested any other charge. The valence-band top is the perfect cell's highest level, moved by r²SCAN's step from its k-point to the true top, and the gap of 3.2 eV is HSE06's by our DFT code. These values leave out spin–orbit coupling, which hardly changes the ground state's gap.", "Only the nearest neighbours are listed, so longer bonds may be left out.", "The remaining notes are on the crystal's structure and ground state.", "The gap in r²SCAN is typically 20 to 30% too narrow, by our tests."], "caution": "Some of these results are doubtful; see the notes after them.", "structure": {"cell": {"a": 8.689, "b": 8.705, "c": 8.704, "alpha": 109.6, "beta": 109.45, "gamma": 109.24}, "sites": [["Hf", "1a", 0, 0, 0], ["Hf", "1a", 0.0036, 0.509, 0.5024], ["Hf", "1a", 0.0485, 0.2622, 0.7332], ["Hf", "1a", 0.2193, 0.4714, 0.1884], ["Hf", "1a", 0.2426, 0.21, 0.4716], ["Hf", "1a", 0.2614, 0.7278, 0.9696], ["Hf", "1a", 0.2842, 0.9717, 0.7633], ["Hf", "1a", 0.4716, 0.1842, 0.2251], ["Hf", "1a", 0.4976, 0.427, 0.9391], ["Hf", "1a", 0.5028, 0.9376, 0.4332], ["Hf", "1a", 0.5329, 0.755, 0.7152], ["Hf", "1a", 0.7135, 0.4679, 0.6879], ["Hf", "1a", 0.7543, 0.712, 0.4826], ["Hf", "1a", 0.7638, 0.2411, 0.983], ["Hf", "1a", 0.7929, 0.9817, 0.2628], ["Hf", "1a", 0.966, 0.6921, 0.2267], ["O", "1a", 0.2181, 0.737, 0.2147], ["O", "1a", 0.2675, 0.2728, 0.2509], ["O", "1a", 0.4764, 0.4942, 0.7071], ["O", "1a", 0.5198, 0.995, 0.7045], ["O", "1a", 0.7063, 0.6915, 0.2039], ["O", "1a", 0.7351, 0.9845, 0.0087], ["O", "1a", 0.7841, 0.9939, 0.5165], ["O", "1a", 0.9798, 0.4867, 0.7519], ["N", "1a", 0.0088, 0.2545, 0.4631], ["N", "1a", 0.023, 0.7732, 0.5079], ["N", "1a", 0.0232, 0.9498, 0.2317], ["N", "1a", 0.2067, 0.9504, 0.9643], ["N", "1a", 0.2442, 0.1803, 0.7019], ["N", "1a", 0.2885, 0.71, 0.7361], ["N", "1a", 0.2988, 0.4987, 0.9874], ["N", "1a", 0.4777, 0.6789, 0.4401], ["N", "1a", 0.4879, 0.1847, 0.4888], ["N", "1a", 0.5248, 0.9567, 0.2013], ["N", "1a", 0.5279, 0.2348, 0.0209], ["N", "1a", 0.7202, 0.4496, 0.4306], ["N", "1a", 0.7634, 0.4649, 0.9413], ["N", "1a", 0.7921, 0.7531, 0.7483], ["N", "1a", 0.9758, 0.2032, 0.9232], ["N", "1a", 0.9959, 0.4529, 0.2464]], "relaxed_in": "r²SCAN", "starting_structure": "a calculated one from the Materials Project"}, "values": {"host_band_gap_eV": 3.17, "stable_charges": [1, 0], "transition_levels": [{"charges": "+1/0", "above_valence_band_eV": 3.15, "below_conduction_band_eV": 0.01, "kind": "shallow donor"}]}, "ground_state": {"method": "r²SCAN", "program": "our DFT code", "energy_above_hull_meV_per_atom": 0, "magnetic_order": "none"}, "notes_on_the_results": {"notes": ["Charges from +1 to −1 were calculated, in a supercell of 80 atoms whose images lie 10.0 Å apart. There, at one mean-value k-point, away from Γ, VASP relaxed 13 defect structures with PBEsol, and then, with r²SCAN, the best at each charge that the defect held. A relaxation stops, often at its first step in the second functional, once it is predicted to gain under 4 meV more in the first or 8 meV in the second, and that gain is counted. One that runs out of steps may have up to 50 meV left. The size correction (after Kumagai and Oba) uses a static permittivity of 23 to 25 by axis. Of three sites it is on the one that is lowest at a charge of +1, by 0.02 and 0.15 eV in PBEsol. Its other charges were started only there, and on another site its levels may differ. Of the eight sites that O has, only three were calculated.", "As the Fermi level rises through the gap, the defect's charge goes from +1 to 0. (+1/0) is shallow: no deeper state of its electron was found, and a hydrogen-like model with a calculated band mass of 0.65 free-electron masses binds it by roughly 0.015 eV. No negative state was found to be stable in the gap (though the crossing (+1/−1) lies only 0.14 eV inside the conduction band).", "Counting from the valence-band top, the study from r²SCAN's energies, in the same gap, has (+1/0) shallow, about 0.015 eV from the conduction-band bottom by a hydrogen-like model.", "At a charge of +1, it has 4 Hf at 2.28 to 2.40 Å, 2 N at 2.69 to 2.76 Å and 1 O at 2.72 Å, where O had 4 Hf at 2.16 to 2.25 Å, 1 O at 2.74 Å and 2 N at 2.74 to 2.80 Å.", "In HSE06 some of the charge is in a band at a charge of 0, so that state is left out.", "At a charge of −1 the extra electrons spread widely from each of the search's usual starting structures that settled in PBEsol, whose conduction band lies too low. So four distorted starting structures were relaxed again at a k-point where that band lies 0.54 eV higher. The lowest structure that kept those electrons localised was relaxed in r²SCAN at the usual k-point, and kept them there too.", "These further numbers aren't settled. A state at a charge of 0 isn't counted, since some of the charge is in a band. If it is counted, then by HSE06's own states, at +1, 0 and −1, (+1/0) lies 0.16 eV inside the conduction band. The energy of so spread an electron depends on the cell. At its one k-point, the perfect crystal's lowest empty level lies 0.39 eV above the conduction-band bottom, and the electron gains up to 0.13 eV by exchange with itself.", "A shallow level's depth isn't the hybrid's own, since the model takes its mass and permittivity from the study in r²SCAN. HSE06 often makes so wide a gap too narrow, by a few tenths of an eV or, in the widest, by over 2 eV, so levels may lie further from one edge or both than is given, and one just inside the true gap may be missed.", "Another form of this crystal is 2 meV per atom lower, so this one may be unstable to a distortion that this supercell can't hold."], "on_the_method": {"known_error": "Twenty donors' levels were 0.13 eV from measured ones on average, but the eight deeper than 0.1 eV were 0.3 off and the worst 1.2."}}, "run_times": {"this_property": ["Our DFT code, r²SCAN single point (40 atoms, 3×3×3 k-mesh): 23 s on 16 vCPUs (AMD EPYC).", "Our DFT code, HSE06 single point with band energies (40 atoms, 3×3×3 k-mesh, bands at 1 k-point): 13 min on 32 vCPUs (Intel Xeon).", "Our DFT code, r²SCAN single point with band energies (40 atoms, 48 k-points, bands at 4 k-points): 51 s on 16 vCPUs (AMD EPYC).", "Our DFT code, r²SCAN DFPT Γ-point phonons, permittivity and Born charges with their ground state (40 atoms, 3×3×3 k-mesh, further k-points of its own for the field's response): 11 min on 16 vCPUs (AMD EPYC).", "pydefect, finite-size charge corrections, 15 runs: 2 to 3 s each on 4 vCPUs, summing to 35 s.", "Its runs, timed or not, include those on the perfect crystal, and the semilocal search for the defect's structures."]}}